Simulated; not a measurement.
{"formula": "Ba3CeSe7", "space_group": "Imm2", "property": "electric field gradients and quadrupole couplings", "method": {"name": "r²SCAN+rVV10", "program": "dft", "known_error": "In our tests on 74 crystals, 83 quadrupole couplings of various elements lay typically 10% from the measured ones, and within 25% four times in five, though small ones can be far off."}, "notes": ["The gradients are for atoms at rest. Vzz is the tensor's principal value of largest size. A coupling is the size of eQVzz/h, for the isotope's tabulated quadrupole moment Q (Stone, IAEA, INDC(NDS)-0833, 2021). A site's number counts its element's sites in the structure's order.", "Spin–orbit coupling is left out, which can move the gradients at and beside Ce. In our tests it moved some heavy elements' by next to nothing, and Bi's in Bi₂Se₃ by over half.", "The remaining notes are on the crystal's structure and ground state.", "r²SCAN leaves the 4f electron of trivalent Ce at the Fermi level, which can make an insulator a metal. A partly filled 4f shell has several states in r²SCAN, and a calculation can end in one that is up to 0.1 eV per atom above the lowest."], "caution": "The crystal's structure or ground state is in some doubt; see the notes after the results.", "structure": {"cell": {"a": 5.784, "b": 12.408, "c": 9.49}, "sites": [["Ba", "2a", 0, 0, 0], ["Ba", "4d", 0, 0.2596, 0.2907], ["Ce", "2b", 0, 0.5, 0.9086], ["Se", "2a", 0, 0, 0.3543], ["Se", "4c", 0.295, 0, 0.6972], ["Se", "4d", 0, 0.2683, 0.9463], ["Se", "4d", 0, 0.4044, 0.6146]], "relaxed_in": "r²SCAN+rVV10", "starting_structure": "a calculated one, made by putting other elements into a structure from the Materials Project or the Crystallography Open Database and relaxing it with the learned potential PET-OMat"}, "values": {"sites": {"Ba1": {"Vzz_1e21_V_per_m2": 2.1, "asymmetry": 0.74, "Vzz_axis": "along c (towards a neighbouring Se)", "isotope": "137Ba", "quadrupole_coupling_size_MHz": 12.0, "highest_NQR_line_MHz": 6.53}, "Ba2": {"Vzz_1e21_V_per_m2": 5.89, "asymmetry": 0.43, "Vzz_axis": "towards a neighbouring Se", "isotope": "137Ba", "quadrupole_coupling_size_MHz": 33.6, "highest_NQR_line_MHz": 17.3}, "Ce": {"Vzz_1e21_V_per_m2": -4.66, "asymmetry": 0.28}, "Se1": {"Vzz_1e21_V_per_m2": -2.61, "asymmetry": 0.61}, "Se2": {"Vzz_1e21_V_per_m2": 56.6, "asymmetry": 0.18}, "Se3": {"Vzz_1e21_V_per_m2": 3.53, "asymmetry": 0.47}, "Se4": {"Vzz_1e21_V_per_m2": 54.8, "asymmetry": 0.14}}}, "ground_state": {"method": "r²SCAN+rVV10", "program": "dft", "energy_above_hull_meV_per_atom": 0, "magnetic_order": "none"}, "notes_on_the_results": {"notes": ["The remaining notes are on the crystal's structure and ground state.", "At its size, the gap in r²SCAN+rVV10 is typically 20 to 40% too narrow, by our tests, and can be under half the real one.", "Its Ce comes out tetravalent, with no moment, which is doubtful in a compound without N, O, F or Cl: in our tests Ce was trivalent in all 30 such compounds that had a gap and a measured structure, though most of their formulas ask for that. So the real crystal, if it exists, may have moments on Ce, and then a narrower gap or none, whatever the method's usual error."]}, "run_times": {"this_property": ["r²SCAN+rVV10 single point with electric field gradients (11 atoms, 135 k-points): 80 s on 4 vCPUs (Intel Xeon)."]}}